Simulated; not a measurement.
{"formula": "ZrCoSi", "space_group": "Pnma", "property": "surface energy and work function", "of": {"face": "(1 0 1)", "termination": "Zr2Si, with Co at 0.45 Å beneath it as cut"}, "method": {"name": "r²SCAN on a slab", "program": "dft", "known_error": "In our r²SCAN tests on four faces of Fe and Ni, work functions were 0.25 to 1.0 eV too low, and Fe's mean surface energy matched measurement; other magnets' are untested."}, "notes": ["The slab was started in the crystal's magnetic order, and no other was tried at the face.", "The surface stress is rough: in our test on one face of a metal, it went from 0.8 to 1.9 N/m with the mesh and the thickness.", "The moments are sizes, for each element's outermost atoms, however deep those lie. Each is within a sphere whose radius is about 0.4 of its atom's shortest bond, so a change in that bond at the face changes the value by that alone.", "The cut breaks 16.1 Zr–Co (2.92 to 3.12 Å), 16.1 Zr–Si (2.76 to 2.80 Å), 16.1 Zr–Zr (3.31 to 3.38 Å) and 5.4 Co–Si (2.48 Å) bonds per nm², for the two new faces together.", "The slab is bare and stoichiometric. A learned potential (PET-OMat) chose its cut and starting positions, from which r²SCAN relaxed it. A reconstruction may have been missed, and no other thickness was tried.", "The remaining notes are on the crystal's structure and ground state.", "r²SCAN can give a metal moments that are too large, or that the real one lacks, and can choose the wrong order."], "caution": "Some of these results are doubtful; see the notes after them.", "values": {"surface_energy_J_per_m2": 1.95, "work_function_eV": 3.44, "tensile_surface_stress_averaged_over_directions_N_per_m": 1.0, "outer_atoms_move_out_from_slab_middle_A": {"Zr": -0.1, "Si": -0.1}, "moment_within_spheres_of_topmost_atoms_μB": {"Co": 0.2}, "their_moment_within_spheres_in_the_crystal_μB": {"Co": 0.84}}, "structure": {"cell": {"a": 6.448, "b": 3.896, "c": 7.056}, "sites": [["Zr", "4c", 0.0013, 0.25, 0.1955], ["Co", "4c", 0.1495, 0.25, 0.5657], ["Si", "4c", 0.2855, 0.25, 0.8948]], "relaxed_in": "r²SCAN", "starting_structure": "a calculated one from the Materials Project", "slab": {"atoms": 36, "thickness_A": 14.3, "surface_cell": {"a": 3.9, "b": 9.56, "gamma": 90.0}}}, "ground_state": {"method": "r²SCAN", "program": "dft", "energy_above_hull_meV_per_atom": 0, "magnetic_order": "ferromagnetic", "kind_of_order_is_decided_in_this_method": false}, "notes_on_the_results": {"notes": ["Those differ slightly, which adds to the error of any difference between the runs, and can by itself fail a check.", "The remaining notes are on the crystal's structure and ground state.", "The magnetic order is undecided, since the lowest states are too close to rank with confidence."]}, "run_times": {"this_property": ["The learned potential PET-OMat, first guess at the structure, which DFT may not use (12 atoms): 11 s on 4 vCPUs (AMD EPYC).", "The learned potential PET-OMat, screening and relaxations of candidate slabs, 3 runs (at most 96 atoms): from 60 s (1 face) to 3.5 min (14 faces) on 16 vCPUs (AMD EPYC), summing to 5.6 min.", "r²SCAN relaxation in a fixed cell, 3 runs (spin-polarised, cell with vacuum): from 92 s (24 atoms, 60 k-points, 5 steps) to 2.4 min (36 atoms, 40 k-points, 5 steps) on 16 vCPUs (AMD EPYC), summing to 5.7 min.", "r²SCAN single point, 7 runs (spin-polarised): from 37 s (12 atoms, 1,232 k-points) to 2.8 min (36 atoms, 84 k-points, cell with vacuum) on 16 vCPUs (AMD EPYC), summing to 10 min.", "r²SCAN relaxation in a fixed cell (24 atoms, 60 k-points, spin-polarised, cell with vacuum, 8 steps): 20 min on 16 vCPUs (AMD EPYC).", "Together these used 11 vCPU-hours.", "These runs were for 4 cuts of its faces together."]}}